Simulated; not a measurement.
{"formula": "DyRhIn5", "space_group": "P4/mmm", "property": "phonon-limited electrical resistivity", "method": {"name": "Harmonic phonons and their coupling to the electrons by linear response in r²SCAN, without spin–orbit coupling, and then the Boltzmann equation, whose result our own script scales to the converged plasma energy", "program": "our DFT code", "known_error": "In our tests it gave 0.35 to 1.6 times the measured resistivities of 37 compounds, and typically 0.85 times, but no crystal in those tests has 4f moments."}, "notes": ["The mesh of phonons stands for a supercell 12 Å wide. The electrons' smearing of 0.4 eV, with which the phonons were calculated, can hide a weak charge-density wave. For the sums over the Fermi surface, the phonons and their coupling were interpolated onto a much denser mesh.", "The resistivity that is given without an axis is the inverse of the conductivity's mean over directions, the mean free path is a mean too, and the plasma energy a root mean square.", "The 4f moments of Dy, which would scatter the carriers too, are left out.", "In our tests on 20 superconductors, λ in r²SCAN was typically 1.5 times the value inferred from experiment.", "The remaining notes are on the crystal's structure and ground state.", "Dy is calculated as trivalent, with its 4f electrons held in the core, so their moment and levels are left out. Its PAW file is pslibrary's, regenerated with an added f projector that was set by agreement with VASP."], "caution": "Some of these results are doubtful; see the notes after them.", "values": {"resistivity_300K_microohm_cm": 14, "resistivity_by_axis_300K_microohm_cm": {"a": 13, "c": 19}, "resistivity_rise_300K_percent_per_K": 0.35, "resistivity_77K_microohm_cm": 2.8, "resistivity_of_8nm_wire_along_best_of_three_axes_300K_microohm_cm": 29, "current_weighted_mean_free_path_300K_nm": 13, "drude_lifetime_300K_fs": 14, "electronic_thermal_conductivity_by_wiedemann_franz_300K_W_per_m_K": 52, "plasma_energy_eV": 4.9, "plasma_energy_by_axis_eV": {"a": 5.3, "c": 4.2}, "root_mean_square_fermi_speed_1e6_m_per_s": 0.82, "states_of_both_spins_at_fermi_level_per_eV_per_atom": 0.31, "electron_phonon_coupling_lambda": 0.31, "transport_electron_phonon_coupling": 0.31, "phonon_energy_below_which_half_of_the_transport_coupling_lies_meV": 11, "phonon_energy_below_which_half_of_the_resistivity_at_77K_lies_meV": 11}, "structure": {"cell": {"a": 4.623, "c": 7.429}, "sites": [["Dy", "1a", 0, 0, 0], ["Rh", "1b", 0, 0, 0.5], ["In", "1c", 0.5, 0.5, 0], ["In", "4i", 0, 0.5, 0.301]], "relaxed_in": "r²SCAN", "starting_structure": "a calculated one from the Materials Project"}, "ground_state": {"method": "r²SCAN", "program": "our DFT code", "energy_above_hull_meV_per_atom": 0, "magnetic_order_without_4f_moments": "none"}, "notes_on_the_results": {"notes": ["The density of states is averaged over much less than 0.1 eV, and a mean over that range differs from it.", "In μΩ cm, the resistivity is 1207 times the transport coupling, λ_tr, over the square of the plasma energy in eV, times 0.98 for how fully 300 K excites the phonons, and times 0.95 for the rest: the current favours the states that scatter least, and the bands change within kT of the Fermi level. The rise with temperature and the value at 77 K are by Ziman's formula, which at 77 K lay 10 to 80% above the full Boltzmann equation in our tests.", "The wire is a square one along a, the best of three directions at right angles, whose walls scatter every electron diffusely. Wires in other directions may differ: in our two tests on cubic metals, they gave up to 7% more in NiAl, and about twice as much in ReO₃.", "The mean free path isn't scaled to the converged plasma energy, and its convergence with the mesh for the Fermi surface wasn't checked. With an eighth of the points on the mesh for the Fermi surface, the resistivity comes out 1% lower, and the wire's differs by 1%. The full mesh's density of states is within 3% of the converged one. The phonons' own mesh wasn't refined. At q = (0, 0, 0.5), q = (0.5, 0, 0.5) and q = (0.5, 0.5, 0.5) in the reciprocal axes of the cell that is given, where a distortion would double the primitive cell, the phonons are merely interpolated, so an instability there could be missed."]}, "run_times": {"this_property": ["Our DFT code, r²SCAN single point, 2 runs (7 atoms): 3 s (75 k-points) and 7 s (576 k-points) on 4 vCPUs (AMD EPYC).", "Our DFT code, r²SCAN relaxation (7 atoms, 256 k-points, 2 steps): 7 s on 4 vCPUs (AMD EPYC).", "Our DFT code, r²SCAN DFPT electron–phonon coupling with its ground state, Boltzmann resistivity and Eliashberg equations (7 atoms, 216 k-points, 8-point q-mesh, 4,096-point fine k- and q-mesh): 46 min on 16 vCPUs (Intel Xeon).", "Together these used 12 vCPU-hours."]}}